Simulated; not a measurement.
{"formula": "NbSeI", "space_group": "R3m", "property": "piezoelectric response", "method": {"name": "r²SCAN+rVV10, from the Berry phases and stresses of strained cells, the Born charges and the vibrations at Γ, at 0 K, with those charges from Berry phases, and with the electronic permittivity in HSE06, in its magnetic order", "program": "dft", "known_error": "In our tests of r²SCAN on three crystals like wurtzite, d₃₃ was 2 to 20% from the measured one, and a soft crystal's coefficients, or those whose electrons' and atoms' parts largely cancel, can be much further off; none of those tests was on a magnet."}, "notes": ["Perturbation theory here doesn't take r²SCAN with spin, so the electronic permittivity, on which k² and g rest in part, is HSE06's. In our tests HSE06's electronic permittivity was 5% below the measured one in MnO, and 7 to 25% below PBEsol+U's in four oxides.", "The coefficients are the independent ones of one domain, in Voigt's notation, with x along a and y in the plane of a and b. e is for a held strain, and d for a free crystal. Both change sign in the inverted crystal.", "The values leave out spin–orbit coupling.", "The remaining notes are on the crystal's structure and ground state.", "Without a U, the gap in r²SCAN+rVV10 of a compound with moments on an open d shell can be several times too narrow.", "r²SCAN+rVV10 can choose the wrong magnetic order, or give one to a crystal that really has none."], "caution": "Some of these results are doubtful; see the notes after them.", "structure": {"cell": {"a": 7.74, "c": 18.4}, "sites": [["Nb", "3a", 0, 0, 0], ["Nb", "9b", 0.1348, 0.8652, 0.8785], ["Se", "3a", 0, 0, 0.7804], ["Se", "9b", 0.1548, 0.8452, 0.6165], ["I", "3a", 0, 0, 0.2848], ["I", "9b", 0.1626, 0.8374, 0.1165]], "relaxed_in": "r²SCAN+rVV10", "starting_structure": "a measured one from the Crystallography Open Database"}, "values": {"largest_longitudinal_e_C_per_m2": 0.09, "largest_longitudinal_d_pC_per_N": 1.1, "largest_shear_d_pC_per_N": 1.8, "size_of_hydrostatic_d_pC_per_N": 0.6, "largest_longitudinal_g_mV_m_per_N": 15.3, "largest_thickness_coupling_k2_percent": 0.1, "largest_shear_thickness_coupling_k2_percent": 0.1, "largest_clamped_film_e31f_C_per_m2": 0.03, "largest_harvesting_figure_GPa": 0.01, "e_C_per_m2": {"e15": -0.05, "e22": 0.0, "e31": 0.0, "e33": -0.09}, "d_pC_per_N": {"d15": -1.8, "d22": -0.1, "d31": 0.2, "d33": -1.1}, "elastic_constants_GPa": {"C11": 85.0, "C12": 27.7, "C13": 23.8, "C33": 93.1, "C44": 25.9, "C14": 4.7}}, "ground_state": {"method": "r²SCAN+rVV10", "program": "dft", "energy_above_hull_meV_per_atom": 0, "magnetic_order": "ferromagnetic", "kind_of_order_is_decided_in_this_method": false}, "notes_on_the_results": {"notes": ["The longitudinal e is largest in size along c, at −0.09 C/m². Of that, +0.02 comes from the electrons with the atoms held, and −0.11 from the atoms' shifts, to which the vibration at 160 cm⁻¹ (53% Se, 31% Nb and 15% I, by kinetic energy) gives −0.11.", "A plate's most nearly longitudinal thickness vibration has a coupling k² of up to 0.1%, with the plate's normal along c. Along it, the static permittivity with the cell held is 8.3, and the stiffness against stretching is 93 GPa. A shear thickness vibration's k² is up to 0.1%, with the normal along (x, y, z) = (0.00, 1.00, 0.06). Its motion is along (x, y, z) = (0.00, 0.03, 1.00), with an e of 0.05 C/m² in size and a stiffness at zero field of 26.1 GPa. The static permittivity along that normal is 9.4.", "In a film that its substrate holds in the plane, the transverse coefficient e₃₁,f, which is the charge on its faces for a stretch in the plane, is up to 0.03 C/m² in size, with the film's normal along (x, y, z) = (0.00, −0.69, 0.73). The harvesting figure e₃₁,f²/ε is under 0.1 GPa.", "In size, the largest longitudinal d is 1.1 pC/N, along c. The largest voltage coefficient g of a plate with electrodes on its faces, which is d over the free crystal's permittivity, both along its normal, is 15.3 mV m/N, along c. The largest shear coefficient of any cut is 1.8 pC/N in size, with the field along a, and the shear in a plane that contains the field. The hydrostatic coefficient, which is the polarisation that an equal pressure on all sides gives, is 0.6 pC/N in size. For a field along the polar axis, in whichever sense gives the larger result, the least of the three principal strain coefficients is −0.2 pC/N. That is no further from zero than its error of 0.8 pC/N, so its sign isn't settled.", "No total e here reaches 0.1 C/m², and two programs' values can differ by 0.02 C/m², so e and the figures that follow from it are rough.", "For comparison, the crystal was relaxed again and calculated wholly in PBEsol, with a U of 3.5 eV on Nb, without dispersion forces. Its volume there is 0.1% smaller. Its gap on the k-mesh is then 0.80 eV. That gives a largest longitudinal e of 0.12 C/m² and d of 1.8 pC/N. That relaxation, and any run in PBEsol with phonons or Berry phases, count in this record's times, but not in its values.", "The remaining notes are on the crystal's structure and ground state.", "The crystal's relaxation began in space group F-43m with 12 atoms in the primitive cell, and didn't keep that symmetry.", "The magnetic order is undecided, since the lowest states are too close to rank with confidence."]}, "run_times": {"this_property": ["r²SCAN+rVV10 finite-difference Γ-point phonons with their ground state (12 atoms, 4×4×4 k-mesh, spin-polarised): 5.1 min on 16 vCPUs (Intel Xeon).", "r²SCAN+rVV10 single point with Berry-phase polarisation, 24 runs (12 atoms, spin-polarised): from 17 s to 72 s (both of those: 5×5×5 k-mesh) on 16 vCPUs, summing to 15 min.", "HSE06 single point (12 atoms, 3×3×3 k-mesh, spin-polarised): 88 s on 16 vCPUs (Intel Xeon).", "HSE06 DFPT permittivity and Born charges with their ground state (12 atoms, 3×3×3 k-mesh, further k-points of its own for the field's response, spin-polarised): 6.4 min on 32 vCPUs (AMD EPYC).", "PBEsol+U single point, 3 runs (12 atoms, spin-polarised): from 14 s (3×3×3 k-mesh) to 27 s (5×5×5 k-mesh) on 4 vCPUs (AMD EPYC), summing to 66 s.", "PBEsol+U relaxation (12 atoms, 4×4×4 k-mesh, spin-polarised, 8 steps): 19 s on 16 vCPUs (AMD EPYC).", "PBEsol+U single point with band energies, 2 runs (12 atoms, 5×5×5 k-mesh, spin-polarised): 21 s (bands at 32 k-points) and 23 s (bands at 64 k-points) on 16 vCPUs (AMD EPYC).", "PBEsol+U single point with band energies (12 atoms, 5×5×5 k-mesh, bands at 22 k-points, spin-polarised): 47 s on 4 vCPUs (AMD EPYC).", "PBEsol+U DFPT Γ-point phonons, permittivity and Born charges with their ground state (12 atoms, 4×4×4 k-mesh, further k-points of its own for the field's response, spin-polarised): 4.8 min on 16 vCPUs (Intel Xeon).", "PBEsol+U single point with Berry-phase polarisation, 5 runs (12 atoms, 5×5×5 k-mesh, spin-polarised): 25 to 47 s each on 4 vCPUs (AMD EPYC), summing to 3.2 min.", "Together these used 11 vCPU-hours."]}}